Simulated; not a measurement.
{"formula": "Cs2OsO2Br4", "space_group": "I4/mmm", "property": "relaxed structure and formation energy", "method": {"name": "r²SCAN+rVV10", "program": "dft"}, "notes": ["A learned potential took the relaxation's first steps, and DFT finished it. No distortion of lower symmetry was looked for, except any that an order of spins or orbitals brings, so the crystal may be unstable against one.", "The values with spin–orbit coupling rest on a further run, with no atom moved. All the others leave it out.", "The hull is built from a list of measured and predicted phases of these elements, in the same method. Most of those were relaxed by a learned potential and then loosely by DFT, which in a few left the potential's cell as it was.", "In our tests the cohesive energies of 22 transition metals missed by 0.4 eV per atom on average, and a compound carries its elements' errors in proportion.", "The formation energy is relative to bcc Cs, hcp Os, O₂ molecules and solid Br₂.", "Our list of phases has no other structure of this formula, so none was compared.", "The gap in r²SCAN+rVV10 is typically 20 to 30% too narrow, by our tests."], "structure": {"cell": {"a": 7.44, "c": 10.169}, "sites": [["Cs", "4d", 0, 0.5, 0.25], ["Os", "2a", 0, 0, 0], ["O", "4e", 0, 0, 0.1705], ["Br", "8h", 0.2433, 0.2433, 0]], "relaxed_in": "r²SCAN+rVV10", "before_relaxation": {"source": "a calculated one, made by putting other elements into a structure from the Materials Project or the Crystallography Open Database and relaxing it with the learned potential PET-OMat", "space_group": "I4/mmm", "cell": {"a": 7.764, "c": 10.556}, "sites": [["Cs", "4d", 0, 0.5, 0.25], ["Os", "2a", 0, 0, 0], ["O", "4e", 0, 0, 0.1664], ["Br", "8h", 0.2354, 0.2354, 0]]}}, "values": {"formation_energy_eV_per_atom": -1.296, "energy_above_hull_meV_per_atom": 33, "cohesive_energy_eV_per_atom": 3.72, "band_gap_eV": 1.84, "gap_is_direct": true, "least_direct_gap_eV": 1.84, "density_g_per_cm3": 4.76, "volume_Å3_per_atom": 31.27, "magnetic_order": "none", "formation_energy_with_spin_orbit_eV_per_atom": -1.296, "band_gap_with_spin_orbit_eV": 1.81, "least_direct_gap_with_spin_orbit_eV": 1.81, "dimensions_of_bonding": 3, "is_polar": false, "nearest_neighbours_Å": {"Os–O": 1.73, "Os–Br": 2.56, "Cs–Br": 3.66}, "neighbours": {"Cs": "8 Br at 3.66 Å and 4 O at 3.81 Å [distorted CsBr₈O₄ cuboctahedron]", "Os": "2 O at 1.73 Å (180° apart) and 4 Br at 2.56 Å [OsO₂Br₄ octahedron]", "O": "1 Os at 1.73 Å and 4 Cs at 3.81 Å", "Br": "1 Os at 2.56 Å and 4 Cs at 3.66 Å"}, "lowest_mixture_of_other_formulas": [{"formula": "Os2O5", "space_group": "C2/c", "share_of_atoms": 0.311, "formation_energy_eV_per_atom": -1.124, "structure_is_from": "OQMD"}, {"formula": "CsBr3", "space_group": "Pnma", "share_of_atoms": 0.267, "formation_energy_eV_per_atom": -1.102, "structure_is_from": "the Materials Project"}, {"formula": "CsBr", "space_group": "Pm-3m", "share_of_atoms": 0.222, "formation_energy_eV_per_atom": -2.06, "structure_is_from": "the Materials Project"}, {"formula": "Cs2OsBr6", "space_group": "I4/mmm", "share_of_atoms": 0.2, "formation_energy_eV_per_atom": -1.138, "structure_is_by_analogy": true}], "energy_above_that_mixture_meV_per_atom": 33}, "notes_on_the_results": {"notes": ["No moments survive from a start with parallel spins.", "The band gap is direct, at the zone-boundary point k = (0.5, 0.5, 0). Here k is in the reciprocal axes of the conventional cell."], "on_the_method": {"known_error": "On compounds with a large volume per atom in our tests, it missed measured formation enthalpies by 0.06 eV per atom and volumes by 1.7% on average. Its competing phases and elements may have used any of our builds. Put on one zero, their energies agreed within 0.13 meV per atom in nine of ten, but about one magnetic run in fifty ended in another state."}}, "run_times": {"relaxation_and_ground_state": ["r²SCAN+rVV10 single point, 3 runs (9 atoms): from 9 s (3×3×3 k-mesh) to 18 s (5×5×5 k-mesh) on 4 vCPUs (Intel Xeon), summing to 40 s.", "r²SCAN+rVV10 relaxation (9 atoms, 3×3×3 k-mesh, 5 steps): 15 s on 4 vCPUs (Intel Xeon).", "r²SCAN+rVV10 single point with band energies, 2 runs (9 atoms, 45 k-points): 10 s (bands at 4 k-points) and 19 s (bands at 38 k-points) on 4 vCPUs (Intel Xeon).", "r²SCAN+rVV10+SOC single point with band energies (9 atoms, 3×3×3 k-mesh, bands at 8 k-points): 22 s on 16 vCPUs (Intel Xeon).", "Together these used 11 vCPU-minutes."]}}